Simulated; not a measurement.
{"formula": "Ba2ZnAsP", "space_group": "Pmmn", "property": "infrared spectrum", "method": {"name": "r²SCAN+rVV10, from the harmonic vibrations at Γ and the Born charges, with the response to a field in r²SCAN", "program": "dft", "known_error": "In our tests of r²SCAN on 200 measured infrared and Raman lines of 41 crystals, half of the frequencies were within 1.6% and nine in ten within 7%, soft ones worst, but no intensity was compared with a measurement."}, "notes": ["By symmetry, the optical modes are 5Ag + B1g + 4B2g + 5B3g, seen in Raman spectra alone; 4B1u + 4B2u + 3B3u, seen in infrared spectra alone; and Au, seen in neither.", "Only a few kinds of bond are examined in naming a mode's motion, so it may also stretch others.", "The lines are at their harmonic, transverse frequencies. Stability away from Γ wasn't calculated. Intensities are areas, averaged over directions and for a mole of the formula as it's written. A relative one has the largest as 100, and is null where symmetry forbids the line. Brackets give the direction of the field that is absorbed. Only the main shares of the kinetic energy are given."], "caution": "Some of these results are doubtful; see the notes after them.", "values": {"infrared_active_lines": 11, "strongest_line_cm-1": null}, "structure": {"origin_choice": 2, "cell": {"a": 4.303, "b": 8.47, "c": 8.092}, "sites": [["Ba", "4e", 0.25, 0.0188, 0.2283], ["Zn", "2a", 0.25, 0.25, 0.5916], ["As", "2a", 0.25, 0.25, 0.8921], ["P", "2b", 0.25, 0.75, 0.5544]], "relaxed_in": "r²SCAN+rVV10", "starting_structure": "a calculated one from the Alexandria database"}, "ground_state": {"method": "r²SCAN+rVV10", "program": "dft", "energy_above_hull_meV_per_atom": 33, "magnetic_order": "none"}, "notes_on_the_results": {"notes": ["In r²SCAN+rVV10 the gap is only 0.29 eV, under the 0.3 eV that we ask of an infrared spectrum. So the spectrum's numbers are only as calculated, and none but the number of lines counts as a value.", "The Born charges, as means over directions and each element's atoms, are 2.69 for Ba, 1.45 for Zn, −3.33 for As and −3.50 for P. A line's dipole needn't follow from the mean Born charges, since their principal values run from 0.14 to 2.54 for Zn and from −4.70 to −2.90 for P.", "The remaining notes are on the crystal's structure and ground state.", "In r²SCAN+rVV10, a gap as narrow as this crystal's is often half the real one, or less."]}, "run_times": {"this_property": ["r²SCAN+rVV10 finite-difference Γ-point phonons with their ground state (10 atoms, 144 k-points): 97 s on 16 vCPUs (AMD EPYC).", "r²SCAN DFPT permittivity and Born charges with their ground state (10 atoms, 144 k-points, further k-points of its own for the field's response): 47 s on 16 vCPUs (AMD EPYC).", "Together these used 38 vCPU-minutes."]}}